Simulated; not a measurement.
{"about": "The threshold displacement energy is the least kinetic energy that one atom of a crystal has to be given for a defect to be left behind. It decides which ions and electrons damage the crystal in plasma etching, ion implantation and electron microscopy, and it depends strongly on the direction of the kick. This record gathers one atom's thresholds in all the directions that were calculated, each of which has a record of its own. Simulators of implantation and radiation damage take the mean over directions. The damage may be among any of the crystal's elements, and not only the struck one.", "case": "Al, bonded to 4 As, in AlAs (zinc blende structure)", "method": "Born–Oppenheimer molecular dynamics in r²SCAN, in VASP (plane waves to 300 eV, the PAW files Al, As, one mean-value k-point, no spin, and Gaussian smearing of 0.1 eV), in a cell of 144 atoms at the lattice constants of r²SCAN. One atom of the relaxed crystal is given the kick, and our own velocity Verlet integrator moves the atoms on VASP's forces. Friction on the half of the atoms that lie farthest from the kick stands in for the rest of the crystal. A trajectory ends once every atom is back on a site of its own element, though not necessarily its first one, or once the damage has stopped changing. What is left is then relaxed, and counts as damage if an atom is still out of place and the cell lies over 0.5 eV above the perfect one. The kick is raised in strides of 20%, or more while no atom gets far, and the first stride that leaves damage is halved. Where an atom first went over 1.8 bonds and came back, at under two thirds of the threshold, the kicks 9.5% on either side are tried too.", "limits": "The nuclei are classical and start at rest, with no thermal or zero-point motion, which would blur the threshold. The electrons stay in their lowest state without spin, so excited states and doping play no part. The cell as a whole is neutral, though a vacancy and an interstitial in it can take opposite charges. Damage counts as lasting if it's still there at the end, however small the barrier to its healing, so much of it may not survive at room temperature. A stronger kick doesn't always leave more damage, and a narrow window of damage can be missed between the kicks that were tried, or below them.", "tests_of_the_method": "The cell's size, the friction and the rules for ending a trajectory were tested without DFT, on 180 thresholds in eight classical models of Si, diamond, SiC, GaN, CdTe, quartz and MgO, against longer runs in cells of about 4,000 atoms with no friction, and with the damage relaxed in both. Of the thresholds for any damage, 60% were the same and 86% within 20%, but 8% differed by over a factor of 1.5, and those for a vacancy and an interstitial did about as well. In the same models a search in steps of 9.5% found a lower window of damage in a tenth of the cases, a median 30% lower. The PAW files' errors at short range are from two free atoms' energy in r²SCAN, in VASP at 400 eV, less that with all electrons, in PySCF. Of 24 relaxed vacancy–interstitial pairs that were drawn at random (in Al2O3, AlN, GaAs, Ge, MgO, Si3N4, SiC, SiGe, SiO2), and run for 0.5 ps at about 250 K, 24 lasted. ", "lab_check": "In tetrahedral semiconductors this method passed its check against measurements. It sets r²SCAN's least threshold for a vacancy and an interstitial, over 10 to 16 directions, against one study's least threshold for each atom, as measured by irradiation with electrons: Si in Si, 10.4 against 12.9 eV (−19%, Loferski and Rappaport, Phys. Rev. 111, 432 (1958)); Ge in Ge, 9.52 against 14.5 eV (−34%, Loferski and Rappaport, Phys. Rev. 111, 432 (1958)); C in diamond, 31.1 against 35 eV (−11%, Phys. Rev. B 14, 3690 (1976)); C in SiC (3C), 18 against 21 eV (−14%, Limoge, C. R. Physique 9, 370 (2008)); As in GaAs, 10.4 against 10 eV (+4%, Barry et al., IEEE Trans. Nucl. Sci. 37, 1726 (1990)); P in InP, 10.4 against 8 eV (+30%, Massarani and Bourgoin, Phys. Rev. B 34, 2470 (1986)); Ga in GaN, 23.7 against 19 eV (+25%, IEEE Trans. Nucl. Sci. (2002)). The median error is 19%, against a pass mark of 25%. Of the 13 pairs whose measured values differ by a factor of 1.5 or more, 11 are in the right order, against a mark of 80%, and the error in their log ratios is 32% of those ratios' size, against a mark of 50%. Our rule for an empty site was changed after InP's first results had been seen. That is 7 of the 14 atoms that were planned, and the rest were left out for their cost and their little use in chips. Indium in InP wasn't among them, as its two measurements disagree (3 to 4 eV, and 6.7), but our 10.4 eV is at least 55% over both, and with 6.7 the pairs' order would just miss its mark. Our damage may be among any element and has to last only a picosecond or less, whereas a measurement is put down to one element, and sees only defects that last far longer.", "crystal_in_r²SCAN": {"name": "AlAs (zinc blende structure)", "axes_in_which_directions_are_indexed_Å": {"a": [5.676, 0.0, 0.0], "b": [0.0, 5.676, 0.0], "c": [0.0, 0.0, 5.676]}, "volume_per_atom_Å³": 22.86, "masses_Da": {"Al": 26.98, "As": 74.92}, "shortest_distance_between_the_supercell's_images_Å": 16.5, "the_struck_atom's_bonds_Å": {"As": [2.46, 2.46, 2.46, 2.46]}, "the_struck_atom's_Bader_charge": 1.98, "mean_Bader_charges": {"Al": 1.98, "As": -1.98}}, "threshold_in_r²SCAN_for_any_lasting_damage": {"least_found": {"eV": 8.69, "direction": "about 3° off [−1 −1 −1], 68° from pointing at a bonded neighbour"}, "mean_over_random_directions": {"eV": 16.1, "standard_error_eV": 3.1, "standard_error_as_percent": 19, "directions": 6, "note": "In 1 of its 6 directions, the kick empties a site of another element, and none of Al."}}, "threshold_in_r²SCAN_for_a_vacancy_and_an_interstitial": {"least_found": {"eV": 8.69, "direction": "about 3° off [−1 −1 −1], 68° from pointing at a bonded neighbour"}, "mean_over_random_directions": {"eV": 16.1, "standard_error_eV": 3.1, "standard_error_as_percent": 19, "directions": 6, "note": "In 1 of its 6 directions, the kick empties a site of another element, and none of Al."}}, "by_direction_in_r²SCAN": [{"direction": "about 3° off [1 0 0], 53° from pointing at a bonded neighbour", "unit_vector": [0.999, 0.008, -0.052], "for_any_lasting_damage_eV": 23.7, "for_a_vacancy_and_an_interstitial_eV": 23.7}, {"direction": "about 3° off [1 1 1], 3° from pointing at a bonded neighbour", "unit_vector": [0.612, 0.579, 0.538], "for_any_lasting_damage_eV": 23.7, "for_a_vacancy_and_an_interstitial_eV": 23.7}, {"direction": "about 3° off [−1 −1 −1], 68° from pointing at a bonded neighbour", "unit_vector": [-0.579, -0.539, -0.612], "for_any_lasting_damage_eV": 8.69, "for_a_vacancy_and_an_interstitial_eV": 8.69}, {"direction": "about 3° off [1 1 0], 38° from pointing at a bonded neighbour", "unit_vector": [0.698, 0.714, -0.051], "for_any_lasting_damage_eV": 11.4, "for_a_vacancy_and_an_interstitial_eV": 11.4}, {"direction": "random direction 1, along [−1 1 0.2], 43° from pointing at a bonded neighbour", "unit_vector": [-0.699, 0.702, 0.137], "for_any_lasting_damage_eV": 10.4, "for_a_vacancy_and_an_interstitial_eV": 10.4}, {"direction": "random direction 2, along [−1 0.15 0.55], 46° from pointing at a bonded neighbour", "unit_vector": [-0.869, 0.134, 0.476], "for_any_lasting_damage_eV": 28.4, "for_a_vacancy_and_an_interstitial_eV": 28.4}, {"direction": "random direction 3, along [−1 −0.72 0.65], 11° from pointing at a bonded neighbour", "unit_vector": [-0.719, -0.515, 0.467], "for_any_lasting_damage_eV": 21.6, "for_a_vacancy_and_an_interstitial_eV": 21.6, "note": "The site that is emptied is one of As."}, {"direction": "random direction 4, along [0.34 0.92 −1], 49° from pointing at a bonded neighbour", "unit_vector": [0.245, 0.656, -0.714], "for_any_lasting_damage_eV": 9.52, "for_a_vacancy_and_an_interstitial_eV": 9.52}, {"direction": "random direction 5, along [0.27 −0.77 1], 48° from pointing at a bonded neighbour", "unit_vector": [0.209, -0.595, 0.777], "for_any_lasting_damage_eV": 10.4, "for_a_vacancy_and_an_interstitial_eV": 10.4}, {"direction": "random direction 6, along [1 1 0.17], 28° from pointing at a bonded neighbour", "unit_vector": [0.7, 0.704, 0.12], "for_any_lasting_damage_eV": 16.4, "for_a_vacancy_and_an_interstitial_eV": 16.4}], "structures": {"about": "Lengths are in Å, positions are Cartesian, and atoms are counted from 0.", "primitive_cell": {"symbols": ["Al", "As"], "cell": [[0.0, 2.8381, 2.8381], [2.8381, 0.0, 2.8381], [2.8381, 2.8381, 0.0]], "positions": [[0.0, 0.0, 0.0], [1.4191, 1.4191, 1.4191]]}, "struck_atom_of_the_primitive_cell": 0, "supercell_in_primitive_vectors": [[-5, 2, 2], [-2, 5, -1], [2, 1, -5]], "struck_atom_of_the_supercell": {"number": 0, "starts_at": [14.191, -11.352, -2.838]}}, "run_times": ["a leg of a r²SCAN trajectory in VASP, 94 runs (144 atoms): 206 to 3,682 s each on 32 vCPUs (AMD EPYC, Intel Xeon).", "r²SCAN relaxation after a trajectory, in VASP, 15 runs (144 atoms): 215 to 938 s each on 32 vCPUs (AMD EPYC, Intel Xeon)."]}